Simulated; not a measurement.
{"formula": "RbAgCu2Br4", "space_group": "I222", "property": "spin–orbit splittings at the band edges", "method": {"name": "r²SCAN with spin–orbit coupling", "program": "dft", "known_error": "In our tests on 11 semiconductors with no atom heavier than tellurium, r²SCAN's split-off energies were typically 5% under the measured ones (in Carrier and Wei, arXiv:cond-mat/0403409), while its gaps are usually too narrow, and its spin splittings have had only one test against measurement (Sakano et al., arXiv:1205.3005)."}, "notes": ["The bands, and so the gap, were made self-consistent with spin–orbit coupling, with no atom moved.", "Coordinates of k are in the reciprocal axes of the conventional cell.", "The remaining notes are on the crystal's structure and ground state.", "r²SCAN binds monovalent Cu in halides too weakly against divalent Cu and the metal, by 0.3 to 0.5 eV for each Cu atom in our tests against measurement. So it makes the real CuCl, CuBr and CuI unstable, and halides with less Cu too stable.", "r²SCAN+rVV10 puts Cu's and Ag's filled d levels too high, so such a compound's gap is typically 1 to 2 eV too narrow, and can close."], "values": {"r²SCAN_gap_without_the_coupling_eV": 2.06, "r²SCAN_gap_with_the_coupling_eV": 2.06, "valence_top_at": "zone-boundary point k = (0, 0, 1)", "conduction_bottom_at": "Γ", "valence_spin_splitting_meV": 0, "valence_spin_splitting_coefficient_α_eV_Å": 0.06, "conduction_spin_splitting_meV": 0, "conduction_spin_splitting_coefficient_α_eV_Å": "under 0.05"}, "structure": {"cell": {"a": 6.954, "b": 8.008, "c": 8.215}, "sites": [["Rb", "2a", 0, 0, 0], ["Ag", "2c", 0, 0, 0.5], ["Cu", "4j", 0, 0.5, 0.1548], ["Br", "8k", 0.2496, 0.3193, 0.8178]], "relaxed_in": "r²SCAN+rVV10", "starting_structure": "a calculated one from the Alexandria database"}, "ground_state": {"method": "r²SCAN+rVV10", "program": "dft", "energy_above_hull_meV_per_atom": 45, "magnetic_order": "none"}, "notes_on_the_results": {"notes": ["Without the coupling, neither edge is a threefold level that lies clear of the other bands, so no split-off energy is given.", "Spins at the valence edge: the band's two branches lie within 1 meV of each other. Near the zone-boundary point k = (0, 0, 1) they part by 2αk, with a linear coefficient α of 0.06 eV Å along [0 1 0], under 0.05 along [1 0 0], and next to nothing at right angles to both. The spins turn the opposite way to k as k goes round the point, in Dresselhaus's pattern. Their component along any one axis makes up at most 64% of their squared length, with each direction of k weighted by its splitting squared. Rashba's pattern makes up 0% of the spins' squared length, with the same weights.", "Spins at the conduction edge: the band's two branches lie within 1 meV of each other. Near Γ they have no splitting that is linear in k, or one with a coefficient under 0.05 eV Å. The fit gives about 0.020, which is too small to be resolved here."]}, "run_times": {"this_property": ["r²SCAN single point, 2 runs (8 atoms): 13 s (45 k-points) and 22 s (192 k-points) on 4 vCPUs (Intel Xeon).", "r²SCAN single point with band energies, 2 runs (8 atoms, 45 k-points): 10 s (bands at 8 k-points) and 34 s (bands at 51 k-points) on 4 vCPUs (Intel Xeon).", "r²SCAN+SOC single point with band energies (8 atoms, 45 k-points, with a search for the band edges over many further k-points): 34 s on 16 vCPUs (Intel Xeon).", "Together these used 14 vCPU-minutes."]}}